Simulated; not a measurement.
{"formula": "Sr2MgAu4Al3", "space_group": "P-4m2", "property": "Bader charges", "method": {"name": "r²SCAN, with Bader's analysis of the density", "program": "our DFT code", "known_error": "In our tests on over 100 crystals, our DFT code's and VASP's mean charges of an element differed by 0.01 e in the median, and by about 0.3 e at most, in perchlorates, where our DFT code's match a calculation with all the electrons."}, "notes": ["Sites are numbered by element in the order of the structure's list, and are given only where an element's atoms differ by 0.05 e or more.", "A Bader charge is not an oxidation state: in a salt it's usually smaller, and in an alloy it also counts how the atoms share the space.", "Our own script averages the atoms' charges, and gives any maximum of the density on a bond between two like atoms of a non-metal or metalloid to those atoms.", "Electrons between the atoms, as in an electride, count as an atom's unless the density has a maximum there.", "The values leave out spin–orbit coupling."], "values": {"mean_charges_e": {"Sr": 1.42, "Mg": 1.51, "Au": -2.18, "Al": 1.46}, "charges_of_unlike_sites_e": {"Au1": -1.76, "Au2": -1.77, "Au3": -2.6, "Al1": 1.21, "Al2": 1.59}, "mean_basin_volumes_Å3": {"Sr": 19.1, "Mg": 7.0, "Au": 35.2, "Al": 10.9}}, "structure": {"cell": {"a": 4.567, "c": 10.482}, "sites": [["Sr", "2g", 0, 0.5, 0.2577], ["Mg", "1a", 0, 0, 0], ["Au", "1c", 0.5, 0.5, 0.5], ["Au", "1d", 0, 0, 0.5], ["Au", "2g", 0, 0.5, 0.8645], ["Al", "1b", 0.5, 0.5, 0], ["Al", "2g", 0, 0.5, 0.6205]], "relaxed_in": "r²SCAN", "starting_structure": "a calculated one from the Alexandria database"}, "ground_state": {"method": "r²SCAN", "program": "our DFT code", "energy_above_hull_meV_per_atom": 12, "magnetic_order": "none"}, "run_times": {"this_property": ["Our DFT code, r²SCAN single point with Bader charges (10 atoms, 384 k-points): 44 s on 4 vCPUs (AMD EPYC)."]}}